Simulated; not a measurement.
{"reaction": "SeCl2 + NH3 → SeCl(NH2) + HCl", "what": "Exchange of Cl in selenium dichloride with NH3, in the gas", "ligands": {"NH2": "amido"}, "about": "Each species is calculated as one uncharged molecule in vacuum, in its lowest form found, whatever its form in a real solid, liquid or vapour. Molecules are chosen to fill series, and some have never been made.", "series": ["Exchange of Cl in MCl2 with NH3, in the gas", "Exchange of X in SeX2 with NH3, in the gas"], "method": {"program": "The DFT code, in Gaussian basis sets, with all electrons and scalar relativity (X2C).", "structures": "Shapes, conformers and spins were searched with the learned potential OrbMol-v2. The lowest few of each spin were then relaxed in PBE0-D3(BJ), which also gave the harmonic vibrations. That used x2c-TZVPPall on C and H, and the energies' basis on other atoms.", "energies": "Single points on those structures, each with a search for lower electronic states, in x2c-TZVPPall (quadruple zeta from K on) with added diffuse functions, and with no counterpoise correction. Open shells are unrestricted, and so is a singlet where that lowers it. Each species has the spin that is lowest in ωB97M-V, which is the main method. ωB97M(2) is a double hybrid.", "CCSD(T)": "On restricted Hartree–Fock orbitals, in x2c-TZVPPall, plus MP2's change on going to x2c-QZVPPall with added diffuse functions. Hf to Hg instead have cc-pwCVTZ-PP and cc-pwCVQZ-PP, with core potentials. The valence is correlated, with any shells just under it, and the rest is frozen. It isn't extrapolated to a complete basis.", "thermal_terms": "An ideal gas at 1 bar, of rigid rotors with PBE0-D3(BJ)'s unscaled harmonic vibrations. The entropy of modes under about 100 cm⁻¹ is damped by Grimme's formula. Only one conformer counts, so entropies and free energies of floppy molecules are rough. All the methods share these terms, and the spin–orbit shift.", "charges_and_bond_orders": "Intrinsic charges and spin populations come from the DFT code's own form of intrinsic atomic orbitals, and bond orders are Wiberg–Mayer indices in similar orbitals.", "spin_orbit_coupling": "Only degenerate radicals' first-order lowering is counted, from their PBE0 orbitals, or for a free atom from the DFT code's built-in PBE atom."}, "check_against_measurements": "This reaction counts as unchecked, as the check had too few cases like it. On 30 measured exchange enthalpies (nearly all the mean, per ligand, of replacing all of a centre's halides, methyls or hydrides with HF or water), ωB97M-V is off by a mean of 5 kJ/mol (11%), and passes the marks that were set beforehand.", "check_of_the_search": "Of 139 random reactions that were searched again, with 2.5 times the effort and other random starts, 0 of 263 species and 2 of 32 saddles came out over 4 kJ/mol lower. The largest fall in a barrier was 41 kJ/mol (13%). The reaction enthalpies moved by a mean of 0.1 kJ/mol (0.04%). That leaves out 1 whose repeat hadn't ended.", "products_less_reactants": {"enthalpy_at_298_K_kJ_per_mol": {"ωB97M-V": 1.3, "PBE0-D3(BJ)": 2.2, "r²SCAN-D4": 1.2, "ωB97M(2)": -1.6, "CCSD(T)": -0.5}, "agreement": "The 5 values leave its sign open, as at least one is within 4 kJ/mol of zero. They span 4 kJ/mol.", "its_parts_kJ_per_mol": {"ωB97M-V electronic energy": 7.4, "spin–orbit shift": 0.0, "PBE0-D3(BJ) zero-point energy": -5.4, "heating to 298 K": -0.7}, "PBE0-D3(BJ)_entropy_at_298_K_J_per_mol_K": -5, "ωB97M-V_Gibbs_energy_at_1_bar_kJ_per_mol": {"298 K": 3, "500 K": 4, "700 K": 4}, "D3(BJ)_dispersion's_part_of_PBE0's_value_kJ_per_mol": -0.2}, "barrier": {"path": "One step, in the reactant's spin, in which one molecule of the co-reactant binds to the centre, and passes a hydrogen to the leaving ligand's donor atom. No other mechanism was searched, and one may be faster. Any complex of the two reactants isn't calculated here. Where a Lewis acid meets a base such as NH3 or H2O, the barrier from their complex can be higher by 100 kJ/mol or more.", "search": "It's the lowest found in 16 tries with the learned potential OrbMol-v2, refined in PBE0-D3(BJ). It was followed downhill to both sides in PBE0-D3(BJ) too.", "check_against_measurements": "This kind of step is unchecked, as the check had no such case. A check on 9 measured activation energies (of β-hydride elimination from alkyls of B, Al and Ga, and of the decay of SiH4, Si2H6 and GeH4) missed its marks, as only 5 gave a saddle in PBE0. With ωB97M-V added for such saddles, 9 of the same cases give one, and ωB97M-V is off by a mean of 10 kJ/mol (6.3%), and most on Si2H6, whose saddle lies under its products. Its changes between like molecules are 83% off, and too few are clear for a verdict.", "from_the_separate_reactants_to_the_saddle_without_tunnelling": {"enthalpy_at_298_K_kJ_per_mol": {"ωB97M-V": 13.2, "PBE0-D3(BJ)": -0.6, "r²SCAN-D4": -4.9, "ωB97M(2)": 12.1, "CCSD(T)": 14.0}, "agreement": "The 5 values disagree on its sign. They span 19 kJ/mol, or 143% of ωB97M-V's.", "its_parts_kJ_per_mol": {"ωB97M-V electronic energy": 21.2, "spin–orbit shift": 0.0, "PBE0-D3(BJ) zero-point energy": -3.1, "heating to 298 K": -5.0}, "PBE0-D3(BJ)_entropy_at_298_K_J_per_mol_K": -149, "ωB97M-V_Gibbs_energy_at_1_bar_kJ_per_mol": {"298 K": 58, "500 K": 89, "700 K": 120}, "D3(BJ)_dispersion's_part_of_PBE0's_value_kJ_per_mol": -7.2}, "saddle_in_PBE0-D3(BJ)": {"imaginary_wavenumber_cm⁻¹": 692, "breaking": [{"bond": "N–H", "length_Å": 1.305, "order": 0.41}, {"bond": "Se–Cl", "length_Å": 2.936, "order": 0.13}], "forming": [{"bond": "Cl–H", "length_Å": 1.524, "order": 0.5}, {"bond": "Se–N", "length_Å": 1.881, "order": 0.9}], "moving_hydrogen's_intrinsic_charge_e": 0.27, "centre's_intrinsic_charge_e": 0.48, "atoms_Å": "Se 0.000 0.000 0.000; Cl -1.613 -2.237 1.007; Cl 1.049 1.915 -0.149; N -0.680 0.249 1.736; H -1.255 -0.921 1.686; H 0.064 0.343 2.418; H -1.307 1.045 1.780"}}, "rates": {"method": "Transition-state theory for this one path, with no tunnelling or recrossing, for a free precursor molecule in 100 Pa of the co-reactant. It's capped where the step or its reverse would outrun the collisions of hard spheres 5 Å across. Where the two bind by over about 90 kJ/mol, most of the precursor can be held as their complex, and reacts more slowly than this. It's the forward rate alone, in the high-pressure limit, so a small molecule at a reactor's pressure can be far slower, and a surface far faster. The rates aren't checked against measurements, and an error of 10 kJ/mol changes one 8-fold at 300 °C. The methods share their entropies, whose error can be tenfold too, and isn't in the spread.", "200 °C": {"log10_of_the_rate_per_s": {"ωB97M-V": 0.6, "PBE0-D3(BJ)": 2.2, "r²SCAN-D4": 2.6, "ωB97M(2)": 0.8, "CCSD(T)": 0.5}, "spread_across_methods_in_powers_of_ten": 2.1, "in_ωB97M-V": {"set_by": "the saddle", "ΔH_kJ_per_mol": 13, "log10_of_the_prefactor_of_exp(−ΔH/RT)_per_s": 2.1}}, "300 °C": {"log10_of_the_rate_per_s": {"ωB97M-V": 0.9, "PBE0-D3(BJ)": 2.2, "r²SCAN-D4": 2.6, "ωB97M(2)": 1.0, "CCSD(T)": 0.9}, "spread_across_methods_in_powers_of_ten": 1.7, "in_ωB97M-V": {"set_by": "the saddle", "ΔH_kJ_per_mol": 14, "log10_of_the_prefactor_of_exp(−ΔH/RT)_per_s": 2.2}}, "400 °C": {"log10_of_the_rate_per_s": {"ωB97M-V": 1.2, "PBE0-D3(BJ)": 2.2, "r²SCAN-D4": 2.6, "ωB97M(2)": 1.3, "CCSD(T)": 1.1}, "spread_across_methods_in_powers_of_ten": 1.5, "in_ωB97M-V": {"set_by": "the saddle", "ΔH_kJ_per_mol": 15, "log10_of_the_prefactor_of_exp(−ΔH/RT)_per_s": 2.3}}}, "species": [{"species": "SeCl2", "name": "selenium dichloride", "formula": "Cl2Se", "spin": "singlet", "starts_relaxed": {"by the learned potential": 8, "by DFT, until clearly higher": 3}, "in_PBE0-D3(BJ)": {"bonds_to_the_centre": [{"ligand": "Cl", "count": 2, "distances_Å": {"Se–Cl": 2.145}, "bond_order": 0.96, "relaxed_force_constant_N_per_m": 258, "ligand's_intrinsic_charge_e": -0.19}], "angles_degrees": {"Cl–Se–Cl": [102]}, "centre's_charge_e": {"intrinsic": 0.38, "Bader": 0.64}, "dipole_moment_D": 1.07, "highest_filled_level_eV": -7.01, "orbital_gap_eV": 4.31, "zero_point_energy_kJ_per_mol": 6.0, "entropy_at_298_K_J_per_mol_K": 295, "strongest_harmonic_infrared_bands_[cm⁻¹,km/mol]": [[161, 1], [414, 53], [436, 9]], "atoms_Å": "Se 0.000 0.000 0.000; Cl -0.022 -1.979 0.828; Cl 2.096 0.456 0.025"}}, {"species": "NH3", "name": "ammonia", "formula": "H3N", "smiles": "N", "spin": "singlet"}, {"species": "SeCl(NH2)", "name": "amidochloroselenium", "formula": "H2ClNSe", "spin": "singlet", "starts_relaxed": {"by the learned potential": 24, "by DFT, until clearly higher": 3}, "in_PBE0-D3(BJ)": {"bonds_to_the_centre": [{"ligand": "Cl", "count": 1, "distances_Å": {"Se–Cl": 2.202}, "bond_order": 0.83, "relaxed_force_constant_N_per_m": 206, "ligand's_intrinsic_charge_e": -0.29}, {"ligand": "NH2", "count": 1, "distances_Å": {"Se–N": 1.783}, "bond_order": 1.09, "relaxed_force_constant_N_per_m": 337, "ligand's_intrinsic_charge_e": -0.14}], "angles_degrees": {"Cl–Se–N": [105]}, "centre's_charge_e": {"intrinsic": 0.44, "Bader": 0.72}, "dipole_moment_D": 2.15, "highest_filled_level_eV": -6.73, "orbital_gap_eV": 4.92, "zero_point_energy_kJ_per_mol": 73.3, "entropy_at_298_K_J_per_mol_K": 295, "strongest_harmonic_infrared_bands_[cm⁻¹,km/mol]": [[380, 64], [472, 22], [566, 206], [3558, 20], [3672, 44]], "atoms_Å": "Se 0.000 0.000 0.000; Cl -0.141 1.205 -1.837; N 0.628 -1.582 -0.531; H 1.576 -1.577 -0.877; H 0.005 -2.121 -1.113"}}, {"species": "HCl", "name": "hydrogen chloride", "formula": "HCl", "smiles": "Cl", "spin": "singlet"}], "run_times": ["search over shapes, conformers and spins, with the learned potential OrbMol-v2, 4 runs (2 to 5 atoms): 9 to 24 s each on 4 vCPUs (AMD EPYC).", "PBE0-D3(BJ) relaxations and vibrations, in the DFT code, 4 runs (2 to 5 atoms): 4 to 121 s each on 4 vCPUs (AMD EPYC).", "single points in four functionals, with PBE0's charges and bond orders, in the DFT code, 5 runs (2 to 7 atoms): 8 to 81 s each on 4 vCPUs (AMD EPYC).", "CCSD(T) in a triple-zeta basis, and MP2 in a quadruple-zeta one, in the DFT code, 3 runs (2 to 4 atoms): 3 to 11 s each on 4 vCPUs (AMD EPYC).", "CCSD(T) in a triple-zeta basis, and MP2 in a quadruple-zeta one, in the DFT code, 2 runs (5 to 7 atoms): 15 to 35 s each on 8 vCPUs (AMD EPYC).", "search for the saddle point, with the learned potential OrbMol-v2 (7 atoms): 86 s on 4 vCPUs (AMD EPYC).", "PBE0-D3(BJ) saddle search and vibrations, in the DFT code (7 atoms): 234 s on 4 vCPUs (AMD EPYC)."]}